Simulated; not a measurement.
{"material": "amorphous Al₀.₅Zr₀.₅O₁.₅N₀.₁₇ on GaN", "family": "amorphous insulators on GaN and silicon carbide", "design": {"channel": "GaN", "host": "Zr", "guest": "Al", "share": 0.5, "nitrogen": 0.1}, "what": "one periodic stack of amorphous Al₀.₅Zr₀.₅O₁.₅N₀.₁₇ and GaN(0001), with two interfaces", "formula": "Al22Ga120Zr22H18N128O74", "method": "Quenched from the melt with the learned potential PET-MAD, and partly relaxed in r²SCAN with the channel's inner planes held. The barriers use this stack's line-up, HSE06 edges for the channel, and dielectric-dependent PBE0 edges for the vibrating glass. The channel is two mirrored halves, whose backs are capped with hydrogen and face each other across a gap.", "check_against_measurements": {"summary": "Barriers for holes were compared with 18 photoemission values from three groups, mostly of simple oxides on GaN. A change of insulator within one group's values was 0.63 eV off, against 1.03 eV for predicting no change, but among the metal oxides alone it was hardly better than predicting no change. Barriers for electrons failed the same check (1.6 eV off, no better than no change), and oxynitrides, the interface's own dipole and the other properties are unchecked.", "properties": {"barrier for holes": {"bar": "missed, with an error in a change of 0.63 eV, where 0.5 was allowed and predicting no change gives 1.03", "least_change_taken_as_resolved": "0.65 eV"}}, "failed": {"barrier for electrons": "an error in a change of 1.63 eV, against a bar of 0.50 and 1.60 for predicting no change"}}, "known_limit": "Against 12 measured cases on GaN and SiC, ten of this method's conduction edges were within about 0.8 eV, as often high as low. MgO's was about 3 eV too low, and that of an oxide of Al and Ti 1.5 eV too high. So a change in the barrier for electrons between insulators was no better than predicting none.", "caveats": ["By our own rule, a cell is partly crystallised if its cations' strongest Bragg peak is over half a perfect crystal's. Glassy ones have 0.15 to 0.4 of it, and some lie between.", "The hybrid's gaps of these glasses can miss those of real films by about 2 eV either way. Silica's is 9.9 eV against a measured 8.9 (Afanas'ev and Stesmans, 2000), and MgO's barriers on GaN are 2.3 eV for holes and 0.1 for electrons, against a measured 1.2 and 2.8 (Supardan and colleagues, 2019)."], "against_photoemission": "This very pair wasn't compared. In the check's Al₂O₃ on GaN, the insulator's conduction edge over the channel's valence edge is 0.13 eV above the median of 3 series of measurements (whose values span 0.8 eV), and the barrier for holes is within 0.1 eV of the median of 2 series of measurements (whose values span 0.8 eV). In the check's Al₀.₆₄Ti₀.₃₆O₁.₆₈ on GaN, the insulator's conduction edge over the channel's valence edge is 1.55 eV above one group's measured value, and the barrier for holes is 0.66 eV above one group's measured value. In the check's ZrO₂ on GaN, the insulator's conduction edge over the channel's valence edge is 0.32 eV below one group's measured value, and the barrier for holes is 0.75 eV above one group's measured value. Nitrogen moves the valence edge, and this design may miss by another amount.", "quench_ps": 13.8, "partly_crystallised": false, "strongest_bragg_peak_of_the_cations": 0.236, "barriers_ev": {"electrons": 1.295, "holes": 0.915}, "r2scan_gap_at_one_k_point_ev": 1.586, "largest_force_left_ev_angstrom": 0.075, "structure_from_learned_potential": {"lattice_angstrom": [[9.567, 5.524, 0.0], [-9.567, 5.524, 0.0], [0.0, 0.0, 46.068]], "sites_fractional": [["Ga", 0.0058, 0.5021, 0.6084], ["Ga", 0.1659, 0.832, 0.6086], ["Ga", 0.0008, 0.9983, 0.6101], ["Ga", 0.1677, 0.3332, 0.6065], ["Ga", 0.335, 0.6714, 0.6103], ["Ga", 0.3334, 0.1695, 0.6104], ["Ga", 0.5012, 0.4973, 0.6104], ["Ga", 0.6647, 0.8309, 0.6094], ["Ga", 0.5057, 0.0005, 0.6077], ["Ga", 0.6657, 0.3292, 0.6093], ["Ga", 0.833, 0.6688, 0.6089], ["Ga", 0.839, 0.169, 0.608], ["N", 0.1696, 0.6684, 0.5944], ["N", 0.3354, 0.0021, 0.5971], ["N", 0.1681, 0.1657, 0.5944], ["N", 0.3371, 0.5036, 0.5967], ["N", 0.5004, 0.8321, 0.5943], ["N", 0.501, 0.3322, 0.5955], ["N", 0.6649, 0.664, 0.5951], ["N", 0.8331, 0.9981, 0.596], ["N", 0.6711, 0.1686, 0.5942], ["N", 0.8341, 0.4994, 0.5972], ["N", 1.0, 0.832, 0.5945], ["N", 0.0025, 0.3355, 0.5938], ["Ga", 0.1675, 0.667, 0.5525], ["Ga", 0.3335, 0.0006, 0.5534], ["Ga", 0.1668, 0.1658, 0.5526], ["Ga", 0.3347, 0.5014, 0.5533], ["Ga", 0.5, 0.8327, 0.5525], ["Ga", 0.4999, 0.3331, 0.553], ["Ga", 0.6662, 0.6662, 0.5529], ["Ga", 0.8334, 0.9994, 0.5532], ["Ga", 0.6674, 0.1672, 0.5523], ["Ga", 0.8334, 0.5, 0.5534], ["Ga", 1.0, 0.8333, 0.5526], ["Ga", 0.0001, 0.3336, 0.552], ["N", 0.0, 0.5, 0.5388], ["N", 0.1667, 0.8333, 0.5388], ["N", 0.0, 0.0, 0.5388], ["N", 0.1667, 0.3333, 0.5388], ["N", 0.3333, 0.6667, 0.5388], ["N", 0.3333, 0.1667, 0.5388], ["N", 0.5, 0.5, 0.5388], ["N", 0.6667, 0.8333, 0.5388], ["N", 0.5, 0.0, 0.5388], ["N", 0.6667, 0.3333, 0.5388], ["N", 0.8333, 0.6667, 0.5388], ["N", 0.8333, 0.1667, 0.5388], ["Ga", 0.0, 0.5, 0.4963], ["Ga", 0.1667, 0.8333, 0.4963], ["Ga", 0.0, 0.0, 0.4963], ["Ga", 0.1667, 0.3333, 0.4963], ["Ga", 0.3333, 0.6667, 0.4963], ["Ga", 0.3333, 0.1667, 0.4963], ["Ga", 0.5, 0.5, 0.4963], ["Ga", 0.6667, 0.8333, 0.4963], ["Ga", 0.5, 0.0, 0.4963], ["Ga", 0.6667, 0.3333, 0.4963], ["Ga", 0.8333, 0.6667, 0.4963], ["Ga", 0.8333, 0.1667, 0.4963], ["N", 0.1667, 0.6667, 0.4824], ["N", 0.3333, 1.0, 0.4824], ["N", 0.1667, 0.1667, 0.4824], ["N", 0.3333, 0.5, 0.4824], ["N", 0.5, 0.8333, 0.4824], ["N", 0.5, 0.3333, 0.4824], ["N", 0.6667, 0.6667, 0.4824], ["N", 0.8333, 1.0, 0.4824], ["N", 0.6667, 0.1667, 0.4824], ["N", 0.8333, 0.5, 0.4824], ["N", 0.0, 0.8333, 0.4824], ["N", 1.0, 0.3333, 0.4824], ["Ga", 0.1667, 0.6667, 0.4399], ["Ga", 0.3333, 1.0, 0.4399], ["Ga", 0.1667, 0.1667, 0.4399], ["Ga", 0.3333, 0.5, 0.4399], ["Ga", 0.5, 0.8333, 0.4399], ["Ga", 0.5, 0.3333, 0.4399], ["Ga", 0.6667, 0.6667, 0.4399], ["Ga", 0.8333, 1.0, 0.4399], ["Ga", 0.6667, 0.1667, 0.4399], ["Ga", 0.8333, 0.5, 0.4399], ["Ga", 0.0, 0.8333, 0.4399], ["Ga", 1.0, 0.3333, 0.4399], ["N", 0.0, 0.5, 0.426], ["N", 0.1667, 0.8333, 0.426], ["N", 0.0, 0.0, 0.426], ["N", 0.1667, 0.3333, 0.426], ["N", 0.3333, 0.6667, 0.426], ["N", 0.3333, 0.1667, 0.426], ["N", 0.5, 0.5, 0.426], ["N", 0.6667, 0.8333, 0.426], ["N", 0.5, 0.0, 0.426], ["N", 0.6667, 0.3333, 0.426], ["N", 0.8333, 0.6667, 0.426], ["N", 0.8333, 0.1667, 0.426], ["Ga", 0.0, 0.5, 0.3835], ["Ga", 0.1667, 0.8333, 0.3835], ["Ga", 0.0, 0.0, 0.3835], ["Ga", 0.1667, 0.3333, 0.3835], ["Ga", 0.3333, 0.6667, 0.3835], ["Ga", 0.3333, 0.1667, 0.3835], ["Ga", 0.5, 0.5, 0.3835], ["Ga", 0.6667, 0.8333, 0.3835], ["Ga", 0.5, 0.0, 0.3835], ["Ga", 0.6667, 0.3333, 0.3835], ["Ga", 0.8333, 0.6667, 0.3835], ["Ga", 0.8333, 0.1667, 0.3835], ["N", 0.1667, 0.6667, 0.3696], ["N", 0.3333, 1.0, 0.3696], ["N", 0.1667, 0.1667, 0.3696], ["N", 0.3333, 0.5, 0.3696], ["N", 0.5, 0.8333, 0.3696], ["N", 0.5, 0.3333, 0.3696], ["N", 0.6667, 0.6667, 0.3696], ["N", 0.8333, 1.0, 0.3696], ["N", 0.6667, 0.1667, 0.3696], ["N", 0.8333, 0.5, 0.3696], ["N", 0.0, 0.8333, 0.3696], ["N", 1.0, 0.3333, 0.3696], ["H", 0.3333, 1.0, 0.3475], ["H", 0.1667, 0.1667, 0.3475], ["H", 0.3333, 0.5, 0.3475], ["H", 0.5, 0.8333, 0.3475], ["H", 0.6667, 0.6667, 0.3475], ["H", 0.6667, 0.1667, 0.3475], ["H", 0.8333, 0.5, 0.3475], ["H", 0.0, 0.8333, 0.3475], ["H", 1.0, 0.3333, 0.3475], ["Ga", 0.0002, 0.5008, 0.0044], ["Ga", 0.1685, 0.835, 0.0038], ["Ga", 0.9996, 0.9997, 0.0007], ["Ga", 0.1654, 0.3323, 0.9974], ["Ga", 0.3333, 0.6685, 0.9963], ["Ga", 0.3311, 0.1654, 0.9998], ["Ga", 0.5046, 0.4982, 0.9968], ["Ga", 0.6666, 0.8351, 0.9971], ["Ga", 0.4985, 0.0007, 0.0019], ["Ga", 0.6658, 0.3288, 0.9998], ["Ga", 0.8315, 0.666, 0.0022], ["Ga", 0.8306, 0.1643, 0.001], ["N", 0.1712, 0.6677, 0.0147], ["N", 0.3325, 0.0028, 0.0155], ["N", 0.1662, 0.1692, 0.0132], ["N", 0.3354, 0.5003, 0.0103], ["N", 0.4991, 0.8302, 0.0127], ["N", 0.4978, 0.3317, 0.0131], ["N", 0.6638, 0.6675, 0.0128], ["N", 0.8311, 0.9957, 0.0142], ["N", 0.6641, 0.1636, 0.0157], ["N", 0.8315, 0.4995, 0.0156], ["N", 0.9998, 0.8345, 0.015], ["N", 0.0038, 0.3341, 0.0144], ["Ga", 0.1686, 0.6669, 0.0569], ["Ga", 0.334, 0.0014, 0.0572], ["Ga", 0.1669, 0.1676, 0.0559], ["Ga", 0.3339, 0.5002, 0.0545], ["Ga", 0.5001, 0.8322, 0.0555], ["Ga", 0.4999, 0.3336, 0.0556], ["Ga", 0.6654, 0.667, 0.0557], ["Ga", 0.8323, 0.9988, 0.0562], ["Ga", 0.6666, 0.1666, 0.057], ["Ga", 0.8323, 0.4995, 0.0572], ["Ga", 0.9997, 0.8338, 0.0571], ["Ga", 0.001, 0.3325, 0.0566], ["N", 0.0, 0.5, 0.0703], ["N", 0.1667, 0.8333, 0.0703], ["N", 0.0, 0.0, 0.0703], ["N", 0.1667, 0.3333, 0.0703], ["N", 0.3333, 0.6667, 0.0703], ["N", 0.3333, 0.1667, 0.0703], ["N", 0.5, 0.5, 0.0703], ["N", 0.6667, 0.8333, 0.0703], ["N", 0.5, 0.0, 0.0703], ["N", 0.6667, 0.3333, 0.0703], ["N", 0.8333, 0.6667, 0.0703], ["N", 0.8333, 0.1667, 0.0703], ["Ga", 0.0, 0.5, 0.1128], ["Ga", 0.1667, 0.8333, 0.1128], ["Ga", 0.0, 0.0, 0.1128], ["Ga", 0.1667, 0.3333, 0.1128], ["Ga", 0.3333, 0.6667, 0.1128], ["Ga", 0.3333, 0.1667, 0.1128], ["Ga", 0.5, 0.5, 0.1128], ["Ga", 0.6667, 0.8333, 0.1128], ["Ga", 0.5, 0.0, 0.1128], ["Ga", 0.6667, 0.3333, 0.1128], ["Ga", 0.8333, 0.6667, 0.1128], ["Ga", 0.8333, 0.1667, 0.1128], ["N", 0.1667, 0.6667, 0.1266], ["N", 0.3333, 1.0, 0.1266], ["N", 0.1667, 0.1667, 0.1266], ["N", 0.3333, 0.5, 0.1266], ["N", 0.5, 0.8333, 0.1266], ["N", 0.5, 0.3333, 0.1266], ["N", 0.6667, 0.6667, 0.1266], ["N", 0.8333, 1.0, 0.1266], ["N", 0.6667, 0.1667, 0.1266], ["N", 0.8333, 0.5, 0.1266], ["N", 0.0, 0.8333, 0.1266], ["N", 1.0, 0.3333, 0.1266], ["Ga", 0.1667, 0.6667, 0.1691], ["Ga", 0.3333, 1.0, 0.1691], ["Ga", 0.1667, 0.1667, 0.1691], ["Ga", 0.3333, 0.5, 0.1691], ["Ga", 0.5, 0.8333, 0.1691], ["Ga", 0.5, 0.3333, 0.1691], ["Ga", 0.6667, 0.6667, 0.1691], ["Ga", 0.8333, 1.0, 0.1691], ["Ga", 0.6667, 0.1667, 0.1691], ["Ga", 0.8333, 0.5, 0.1691], ["Ga", 0.0, 0.8333, 0.1691], ["Ga", 1.0, 0.3333, 0.1691], ["N", 0.0, 0.5, 0.183], ["N", 0.1667, 0.8333, 0.183], ["N", 0.0, 0.0, 0.183], ["N", 0.1667, 0.3333, 0.183], ["N", 0.3333, 0.6667, 0.183], ["N", 0.3333, 0.1667, 0.183], ["N", 0.5, 0.5, 0.183], ["N", 0.6667, 0.8333, 0.183], ["N", 0.5, 0.0, 0.183], ["N", 0.6667, 0.3333, 0.183], ["N", 0.8333, 0.6667, 0.183], ["N", 0.8333, 0.1667, 0.183], ["Ga", 0.0, 0.5, 0.2255], ["Ga", 0.1667, 0.8333, 0.2255], ["Ga", 0.0, 0.0, 0.2255], ["Ga", 0.1667, 0.3333, 0.2255], ["Ga", 0.3333, 0.6667, 0.2255], ["Ga", 0.3333, 0.1667, 0.2255], ["Ga", 0.5, 0.5, 0.2255], ["Ga", 0.6667, 0.8333, 0.2255], ["Ga", 0.5, 0.0, 0.2255], ["Ga", 0.6667, 0.3333, 0.2255], ["Ga", 0.8333, 0.6667, 0.2255], ["Ga", 0.8333, 0.1667, 0.2255], ["N", 0.1667, 0.6667, 0.2394], ["N", 0.3333, 1.0, 0.2394], ["N", 0.1667, 0.1667, 0.2394], ["N", 0.3333, 0.5, 0.2394], ["N", 0.5, 0.8333, 0.2394], ["N", 0.5, 0.3333, 0.2394], ["N", 0.6667, 0.6667, 0.2394], ["N", 0.8333, 1.0, 0.2394], ["N", 0.6667, 0.1667, 0.2394], ["N", 0.8333, 0.5, 0.2394], ["N", 0.0, 0.8333, 0.2394], ["N", 1.0, 0.3333, 0.2394], ["H", 0.3333, 1.0, 0.2615], ["H", 0.1667, 0.1667, 0.2615], ["H", 0.3333, 0.5, 0.2615], ["H", 0.5, 0.8333, 0.2615], ["H", 0.6667, 0.6667, 0.2615], ["H", 0.6667, 0.1667, 0.2615], ["H", 0.8333, 0.5, 0.2615], ["H", 0.0, 0.8333, 0.2615], ["H", 1.0, 0.3333, 0.2615], ["O", 0.8651, 0.5988, 0.7538], ["Zr", 0.3354, 0.6518, 0.7993], ["O", 0.4285, 0.8579, 0.7903], ["N", 0.6759, 0.8509, 0.9538], ["O", 0.6872, 0.0412, 0.908], ["Al", 0.0032, 0.6753, 0.9513], ["O", 0.815, 0.1692, 0.8632], ["Al", 0.8392, 0.3283, 0.9493], ["N", 0.4947, 0.2206, 0.7907], ["O", 0.9956, 0.0193, 0.9604], ["Al", 0.1738, 0.6766, 0.6706], ["O", 0.2129, 0.191, 0.8864], ["O", 0.2636, 0.5251, 0.8978], ["N", 0.9479, 0.8536, 0.8436], ["Al", 0.7351, 0.1907, 0.7225], ["Al", 0.331, 0.0063, 0.7051], ["Zr", 0.0124, 0.8156, 0.8859], ["N", 0.8386, 0.1726, 0.9614], ["O", 0.3254, 0.8492, 0.6938], ["Al", 0.1126, 0.3037, 0.7996], ["O", 0.4803, 0.2852, 0.9079], ["N", 0.676, 0.5388, 0.8303], ["Zr", 0.4955, 0.2589, 0.7467], ["Zr", 0.1618, 0.4934, 0.9321], ["O", 0.073, 0.9016, 0.7556], ["O", 0.6379, 0.0594, 0.6967], ["Al", 0.2846, 0.2918, 0.8556], ["Zr", 0.3499, 0.0808, 0.8824], ["Al", 0.5901, 0.3797, 0.9382], ["O", 0.6319, 0.7951, 0.6489], ["Zr", 0.0329, 0.3561, 0.6739], ["O", 0.8642, 0.8226, 0.9088], ["Zr", 0.9788, 0.5263, 0.7806], ["O", 0.4011, 0.9843, 0.9133], ["Al", 0.1763, 0.575, 0.733], ["O", 0.3144, 0.2904, 0.7421], ["O", 0.757, 0.1205, 0.7541], ["O", 0.6346, 0.2856, 0.6499], ["O", 0.415, 0.5195, 0.7934], ["O", 0.5209, 0.4789, 0.6509], ["O", 0.1416, 0.7987, 0.6484], ["O", 0.4137, 0.4669, 0.8586], ["O", 0.5501, 0.7193, 0.7007], ["O", 0.5522, 0.4588, 0.7611], ["O", 0.3002, 0.1324, 0.9595], ["O", 0.1752, 0.7006, 0.7604], ["Zr", 0.5035, 0.8444, 0.6767], ["Zr", 0.7617, 0.7603, 0.8264], ["Al", 0.8152, 0.2261, 0.8277], ["O", 0.1578, 0.825, 0.9632], ["Zr", 0.6534, 0.6509, 0.6762], ["O", 0.662, 0.0727, 0.8178], ["Zr", 0.0052, 0.8323, 0.6724], ["O", 0.3353, 0.2052, 0.6513], ["Al", 0.3979, 0.4695, 0.7551], ["O", 0.8488, 0.391, 0.8142], ["O", 0.9378, 0.1939, 0.8106], ["O", 0.8331, 0.7386, 0.7058], ["O", 0.4685, 0.0259, 0.8545], ["O", 0.2348, 0.927, 0.8024], ["O", 0.8539, 0.6811, 0.9621], ["O", 0.8512, 0.2046, 0.6478], ["Al", 0.8614, 0.1956, 0.8998], ["Zr", 0.5825, 0.4434, 0.8767], ["O", 0.7404, 0.3928, 0.8675], ["O", 0.6494, 0.4651, 0.6945], ["Zr", 0.8725, 0.7888, 0.7485], ["O", 0.4823, 0.7985, 0.8917], ["O", 0.5557, 0.0075, 0.6461], ["O", 0.0186, 0.6615, 0.9148], ["O", 0.9966, 0.5126, 0.9634], ["Al", 0.6882, 0.1652, 0.6637], ["O", 0.3486, 0.0202, 0.7441], ["Zr", 0.4914, 0.3913, 0.8092], ["O", 0.1507, 0.3104, 0.6464], ["Zr", 0.6179, 0.9727, 0.8642], ["O", 0.6931, 0.3127, 0.7371], ["N", 0.6799, 0.3214, 0.9603], ["O", 0.9947, 0.4571, 0.7412], ["Zr", 0.839, 0.5043, 0.7132], ["N", 0.9272, 0.3743, 0.913], ["O", 0.2296, 0.2788, 0.8202], ["Al", 0.847, 0.0276, 0.9459], ["O", 0.429, 0.2549, 0.8502], ["O", 0.3359, 0.7073, 0.6501], ["O", 0.9079, 0.9879, 0.737], ["O", 0.9473, 0.6218, 0.8657], ["O", 0.7868, 0.8385, 0.7841], ["O", 0.6614, 0.8377, 0.8466], ["Zr", 0.5174, 0.8881, 0.9313], ["O", 0.1296, 0.4742, 0.7971], ["Al", 0.4169, 0.6211, 0.8751], ["Zr", 0.7027, 0.6888, 0.9314], ["O", 0.7275, 0.5115, 0.9137], ["O", 0.9579, 0.1191, 0.9142], ["O", 0.1961, 0.9134, 0.8604], ["O", 0.4438, 0.9663, 0.9635], ["O", 0.3642, 0.665, 0.8403], ["O", 0.0699, 0.1997, 0.7675], ["O", 0.5485, 0.4993, 0.9569], ["O", 0.0497, 0.5107, 0.6478], ["Al", 0.8774, 0.4975, 0.8957], ["O", 0.1732, 0.98, 0.9155], ["O", 0.4539, 0.1882, 0.6997], ["O", 0.572, 0.6146, 0.8962], ["O", 0.1041, 0.2165, 0.6967], ["N", 0.0281, 0.9992, 0.6499], ["O", 0.3149, 0.5634, 0.748], ["Al", 0.1628, 0.1677, 0.6631], ["O", 0.8276, 0.6932, 0.6491], ["O", 0.1644, 0.9983, 0.7003], ["O", 0.017, 0.6524, 0.6939], ["O", 0.8436, 0.3168, 0.695], ["O", 0.3201, 0.6637, 0.9547], ["O", 0.9923, 0.6686, 0.8106], ["Al", 0.2974, 0.9767, 0.9449], ["Zr", 0.1475, 0.1484, 0.9297], ["Al", 0.5129, 0.3196, 0.6699], ["O", 0.1748, 0.5408, 0.6956], ["Al", 0.094, 0.8417, 0.827], ["O", 0.177, 0.3363, 0.9541], ["Zr", 0.4623, 0.0366, 0.8094], ["Al", 0.2187, 0.8791, 0.7652], ["Zr", 0.8576, 0.0555, 0.7751], ["Zr", 0.1229, 0.1181, 0.7315], ["Al", 0.8333, 0.5164, 0.8373]]}, "structure_after_r2scan": {"lattice_angstrom": [[9.567, 5.524, 0.0], [-9.567, 5.524, 0.0], [0.0, 0.0, 46.068]], "sites_fractional": [["Ga", 0.0063, 0.5009, 0.6085], ["Ga", 0.1662, 0.831, 0.6084], ["Ga", 0.0016, 0.9985, 0.6099], ["Ga", 0.168, 0.3319, 0.6071], ["Ga", 0.3352, 0.6712, 0.6103], ["Ga", 0.3341, 0.1699, 0.6104], ["Ga", 0.5023, 0.4976, 0.6104], ["Ga", 0.6648, 0.8306, 0.6094], ["Ga", 0.5062, 0.0002, 0.6077], ["Ga", 0.6663, 0.3292, 0.6091], ["Ga", 0.8341, 0.6693, 0.6089], ["Ga", 0.839, 0.1685, 0.608], ["N", 0.1699, 0.6675, 0.5943], ["N", 0.3359, 0.0019, 0.5971], ["N", 0.1692, 0.166, 0.5943], ["N", 0.3372, 0.503, 0.597], ["N", 0.5005, 0.8317, 0.5944], ["N", 0.5018, 0.3325, 0.5954], ["N", 0.6657, 0.6642, 0.5952], ["N", 0.8331, 0.9979, 0.596], ["N", 0.6717, 0.1685, 0.5941], ["N", 0.835, 0.4995, 0.5972], ["N", 0.0009, 0.8319, 0.5943], ["N", 0.0032, 0.3346, 0.5939], ["Ga", 0.1676, 0.6669, 0.5525], ["Ga", 0.3335, 0.0007, 0.5534], ["Ga", 0.1669, 0.166, 0.5526], ["Ga", 0.3345, 0.5013, 0.5535], ["Ga", 0.5, 0.8326, 0.5526], ["Ga", 0.4999, 0.3332, 0.553], ["Ga", 0.6663, 0.6663, 0.553], ["Ga", 0.8333, 0.9994, 0.5532], ["Ga", 0.6676, 0.1672, 0.5523], ["Ga", 0.8336, 0.5001, 0.5534], ["Ga", 0.0, 0.8334, 0.5526], ["Ga", 0.0003, 0.3335, 0.5521], ["N", 0.0, 0.5, 0.5388], ["N", 0.1667, 0.8333, 0.5388], ["N", 0.0, 0.0, 0.5388], ["N", 0.1667, 0.3333, 0.5388], ["N", 0.3333, 0.6667, 0.5388], ["N", 0.3333, 0.1667, 0.5388], ["N", 0.5, 0.5, 0.5388], ["N", 0.6667, 0.8333, 0.5388], ["N", 0.5, 0.0, 0.5388], ["N", 0.6667, 0.3333, 0.5388], ["N", 0.8333, 0.6667, 0.5388], ["N", 0.8333, 0.1667, 0.5388], ["Ga", 0.0, 0.5, 0.4963], ["Ga", 0.1667, 0.8333, 0.4963], ["Ga", 0.0, 0.0, 0.4963], ["Ga", 0.1667, 0.3333, 0.4963], ["Ga", 0.3333, 0.6667, 0.4963], ["Ga", 0.3333, 0.1667, 0.4963], ["Ga", 0.5, 0.5, 0.4963], ["Ga", 0.6667, 0.8333, 0.4963], ["Ga", 0.5, 0.0, 0.4963], ["Ga", 0.6667, 0.3333, 0.4963], ["Ga", 0.8333, 0.6667, 0.4963], ["Ga", 0.8333, 0.1667, 0.4963], ["N", 0.1667, 0.6667, 0.4824], ["N", 0.3333, 1.0, 0.4824], ["N", 0.1667, 0.1667, 0.4824], ["N", 0.3333, 0.5, 0.4824], ["N", 0.5, 0.8333, 0.4824], ["N", 0.5, 0.3333, 0.4824], ["N", 0.6667, 0.6667, 0.4824], ["N", 0.8333, 1.0, 0.4824], ["N", 0.6667, 0.1667, 0.4824], ["N", 0.8333, 0.5, 0.4824], ["N", 0.0, 0.8333, 0.4824], ["N", 1.0, 0.3333, 0.4824], ["Ga", 0.1667, 0.6667, 0.4399], ["Ga", 0.3333, 1.0, 0.4399], ["Ga", 0.1667, 0.1667, 0.4399], ["Ga", 0.3333, 0.5, 0.4399], ["Ga", 0.5, 0.8333, 0.4399], ["Ga", 0.5, 0.3333, 0.4399], ["Ga", 0.6667, 0.6667, 0.4399], ["Ga", 0.8333, 1.0, 0.4399], ["Ga", 0.6667, 0.1667, 0.4399], ["Ga", 0.8333, 0.5, 0.4399], ["Ga", 0.0, 0.8333, 0.4399], ["Ga", 1.0, 0.3333, 0.4399], ["N", 0.0, 0.5, 0.426], ["N", 0.1667, 0.8333, 0.426], ["N", 0.0, 0.0, 0.426], ["N", 0.1667, 0.3333, 0.426], ["N", 0.3333, 0.6667, 0.426], ["N", 0.3333, 0.1667, 0.426], ["N", 0.5, 0.5, 0.426], ["N", 0.6667, 0.8333, 0.426], ["N", 0.5, 0.0, 0.426], ["N", 0.6667, 0.3333, 0.426], ["N", 0.8333, 0.6667, 0.426], ["N", 0.8333, 0.1667, 0.426], ["Ga", 0.0, 0.5, 0.3835], ["Ga", 0.1667, 0.8333, 0.3835], ["Ga", 0.0, 0.0, 0.3835], ["Ga", 0.1667, 0.3333, 0.3835], ["Ga", 0.3333, 0.6667, 0.3835], ["Ga", 0.3333, 0.1667, 0.3835], ["Ga", 0.5, 0.5, 0.3835], ["Ga", 0.6667, 0.8333, 0.3835], ["Ga", 0.5, 0.0, 0.3835], ["Ga", 0.6667, 0.3333, 0.3835], ["Ga", 0.8333, 0.6667, 0.3835], ["Ga", 0.8333, 0.1667, 0.3835], ["N", 0.1667, 0.6667, 0.3696], ["N", 0.3333, 1.0, 0.3696], ["N", 0.1667, 0.1667, 0.3696], ["N", 0.3333, 0.5, 0.3696], ["N", 0.5, 0.8333, 0.3696], ["N", 0.5, 0.3333, 0.3696], ["N", 0.6667, 0.6667, 0.3696], ["N", 0.8333, 1.0, 0.3696], ["N", 0.6667, 0.1667, 0.3696], ["N", 0.8333, 0.5, 0.3696], ["N", 0.0, 0.8333, 0.3696], ["N", 1.0, 0.3333, 0.3696], ["H", 0.3333, 1.0, 0.3475], ["H", 0.1667, 0.1667, 0.3475], ["H", 0.3333, 0.5, 0.3475], ["H", 0.5, 0.8333, 0.3475], ["H", 0.6667, 0.6667, 0.3475], ["H", 0.6667, 0.1667, 0.3475], ["H", 0.8333, 0.5, 0.3475], ["H", 0.0, 0.8333, 0.3475], ["H", 1.0, 0.3333, 0.3475], ["Ga", 0.9984, 0.5012, 0.004], ["Ga", 0.1664, 0.835, 0.0036], ["Ga", 0.9976, 0.0005, 0.0006], ["Ga", 0.1643, 0.3334, 0.9974], ["Ga", 0.3308, 0.6682, 0.9964], ["Ga", 0.329, 0.1657, 0.9998], ["Ga", 0.503, 0.4986, 0.9967], ["Ga", 0.6643, 0.8361, 0.9967], ["Ga", 0.4962, 0.0008, 0.0017], ["Ga", 0.6641, 0.3292, 0.9992], ["Ga", 0.8295, 0.6667, 0.002], ["Ga", 0.829, 0.1653, 0.0006], ["N", 0.1691, 0.668, 0.0146], ["N", 0.3304, 0.0028, 0.0154], ["N", 0.1643, 0.1697, 0.0132], ["N", 0.3343, 0.5008, 0.0104], ["N", 0.4969, 0.8306, 0.0126], ["N", 0.4964, 0.3322, 0.0129], ["N", 0.6622, 0.6683, 0.0126], ["N", 0.8295, 0.9965, 0.014], ["N", 0.6623, 0.164, 0.0154], ["N", 0.8302, 0.5003, 0.0153], ["N", 0.9982, 0.8352, 0.0148], ["N", 0.0026, 0.3351, 0.0142], ["Ga", 0.1683, 0.6669, 0.0568], ["Ga", 0.3337, 0.0013, 0.0571], ["Ga", 0.1665, 0.1676, 0.0559], ["Ga", 0.3337, 0.5002, 0.0546], ["Ga", 0.4999, 0.8323, 0.0554], ["Ga", 0.4998, 0.3335, 0.0556], ["Ga", 0.6652, 0.6672, 0.0556], ["Ga", 0.832, 0.9988, 0.056], ["Ga", 0.6663, 0.1666, 0.0568], ["Ga", 0.8321, 0.4996, 0.057], ["Ga", 0.9994, 0.8339, 0.0569], ["Ga", 0.0009, 0.3328, 0.0564], ["N", 0.0, 0.5, 0.0703], ["N", 0.1667, 0.8333, 0.0703], ["N", 0.0, 0.0, 0.0703], ["N", 0.1667, 0.3333, 0.0703], ["N", 0.3333, 0.6667, 0.0703], ["N", 0.3333, 0.1667, 0.0703], ["N", 0.5, 0.5, 0.0703], ["N", 0.6667, 0.8333, 0.0703], ["N", 0.5, 0.0, 0.0703], ["N", 0.6667, 0.3333, 0.0703], ["N", 0.8333, 0.6667, 0.0703], ["N", 0.8333, 0.1667, 0.0703], ["Ga", 0.0, 0.5, 0.1128], ["Ga", 0.1667, 0.8333, 0.1128], ["Ga", 0.0, 0.0, 0.1128], ["Ga", 0.1667, 0.3333, 0.1128], ["Ga", 0.3333, 0.6667, 0.1128], ["Ga", 0.3333, 0.1667, 0.1128], ["Ga", 0.5, 0.5, 0.1128], ["Ga", 0.6667, 0.8333, 0.1128], ["Ga", 0.5, 0.0, 0.1128], ["Ga", 0.6667, 0.3333, 0.1128], ["Ga", 0.8333, 0.6667, 0.1128], ["Ga", 0.8333, 0.1667, 0.1128], ["N", 0.1667, 0.6667, 0.1266], ["N", 0.3333, 1.0, 0.1266], ["N", 0.1667, 0.1667, 0.1266], ["N", 0.3333, 0.5, 0.1266], ["N", 0.5, 0.8333, 0.1266], ["N", 0.5, 0.3333, 0.1266], ["N", 0.6667, 0.6667, 0.1266], ["N", 0.8333, 1.0, 0.1266], ["N", 0.6667, 0.1667, 0.1266], ["N", 0.8333, 0.5, 0.1266], ["N", 0.0, 0.8333, 0.1266], ["N", 1.0, 0.3333, 0.1266], ["Ga", 0.1667, 0.6667, 0.1691], ["Ga", 0.3333, 1.0, 0.1691], ["Ga", 0.1667, 0.1667, 0.1691], ["Ga", 0.3333, 0.5, 0.1691], ["Ga", 0.5, 0.8333, 0.1691], ["Ga", 0.5, 0.3333, 0.1691], ["Ga", 0.6667, 0.6667, 0.1691], ["Ga", 0.8333, 1.0, 0.1691], ["Ga", 0.6667, 0.1667, 0.1691], ["Ga", 0.8333, 0.5, 0.1691], ["Ga", 0.0, 0.8333, 0.1691], ["Ga", 1.0, 0.3333, 0.1691], ["N", 0.0, 0.5, 0.183], ["N", 0.1667, 0.8333, 0.183], ["N", 0.0, 0.0, 0.183], ["N", 0.1667, 0.3333, 0.183], ["N", 0.3333, 0.6667, 0.183], ["N", 0.3333, 0.1667, 0.183], ["N", 0.5, 0.5, 0.183], ["N", 0.6667, 0.8333, 0.183], ["N", 0.5, 0.0, 0.183], ["N", 0.6667, 0.3333, 0.183], ["N", 0.8333, 0.6667, 0.183], ["N", 0.8333, 0.1667, 0.183], ["Ga", 0.0, 0.5, 0.2255], ["Ga", 0.1667, 0.8333, 0.2255], ["Ga", 0.0, 0.0, 0.2255], ["Ga", 0.1667, 0.3333, 0.2255], ["Ga", 0.3333, 0.6667, 0.2255], ["Ga", 0.3333, 0.1667, 0.2255], ["Ga", 0.5, 0.5, 0.2255], ["Ga", 0.6667, 0.8333, 0.2255], ["Ga", 0.5, 0.0, 0.2255], ["Ga", 0.6667, 0.3333, 0.2255], ["Ga", 0.8333, 0.6667, 0.2255], ["Ga", 0.8333, 0.1667, 0.2255], ["N", 0.1667, 0.6667, 0.2394], ["N", 0.3333, 1.0, 0.2394], ["N", 0.1667, 0.1667, 0.2394], ["N", 0.3333, 0.5, 0.2394], ["N", 0.5, 0.8333, 0.2394], ["N", 0.5, 0.3333, 0.2394], ["N", 0.6667, 0.6667, 0.2394], ["N", 0.8333, 1.0, 0.2394], ["N", 0.6667, 0.1667, 0.2394], ["N", 0.8333, 0.5, 0.2394], ["N", 0.0, 0.8333, 0.2394], ["N", 1.0, 0.3333, 0.2394], ["H", 0.3333, 1.0, 0.2615], ["H", 0.1667, 0.1667, 0.2615], ["H", 0.3333, 0.5, 0.2615], ["H", 0.5, 0.8333, 0.2615], ["H", 0.6667, 0.6667, 0.2615], ["H", 0.6667, 0.1667, 0.2615], ["H", 0.8333, 0.5, 0.2615], ["H", 0.0, 0.8333, 0.2615], ["H", 1.0, 0.3333, 0.2615], ["O", 0.8613, 0.5982, 0.7528], ["Zr", 0.3243, 0.6595, 0.7977], ["O", 0.3941, 0.8719, 0.7876], ["N", 0.672, 0.8536, 0.9533], ["O", 0.6812, 0.0473, 0.907], ["Al", 0.9986, 0.6758, 0.9511], ["O", 0.8105, 0.1711, 0.8619], ["Al", 0.8367, 0.3298, 0.9486], ["N", 0.4875, 0.233, 0.7908], ["O", 0.9917, 0.0202, 0.9603], ["Al", 0.1701, 0.6711, 0.6699], ["O", 0.2092, 0.1984, 0.8867], ["O", 0.2593, 0.5286, 0.897], ["N", 0.9372, 0.8541, 0.8442], ["Al", 0.7297, 0.1899, 0.7226], ["Al", 0.3359, 0.0138, 0.705], ["Zr", 0.0067, 0.8175, 0.8859], ["N", 0.8371, 0.1752, 0.961], ["O", 0.327, 0.8542, 0.6942], ["Al", 0.106, 0.3081, 0.7992], ["O", 0.4756, 0.2861, 0.9076], ["N", 0.6714, 0.544, 0.8301], ["Zr", 0.4973, 0.271, 0.7465], ["Zr", 0.1595, 0.495, 0.932], ["O", 0.0828, 0.9015, 0.7529], ["O", 0.6342, 0.0598, 0.6966], ["Al", 0.2783, 0.2969, 0.8555], ["Zr", 0.3426, 0.0851, 0.8831], ["Al", 0.5855, 0.3805, 0.938], ["O", 0.6318, 0.7957, 0.6489], ["Zr", 0.0328, 0.3501, 0.6742], ["O", 0.8569, 0.8234, 0.9084], ["Zr", 0.9716, 0.5303, 0.7801], ["O", 0.3923, 0.9827, 0.9132], ["Al", 0.1715, 0.5771, 0.7326], ["O", 0.318, 0.304, 0.7408], ["O", 0.7517, 0.113, 0.7529], ["O", 0.6358, 0.2867, 0.6495], ["O", 0.4155, 0.5357, 0.7928], ["O", 0.5241, 0.481, 0.6507], ["O", 0.1396, 0.7951, 0.648], ["O", 0.4107, 0.473, 0.8571], ["O", 0.5509, 0.7209, 0.7005], ["O", 0.5526, 0.4696, 0.7612], ["O", 0.2959, 0.1329, 0.9595], ["O", 0.1678, 0.6991, 0.7605], ["Zr", 0.5019, 0.8456, 0.6769], ["Zr", 0.7551, 0.7647, 0.8256], ["Al", 0.806, 0.2282, 0.8264], ["O", 0.1535, 0.8252, 0.9629], ["Zr", 0.6559, 0.6543, 0.6761], ["O", 0.6451, 0.0804, 0.8179], ["Zr", 0.0074, 0.8338, 0.6723], ["O", 0.3382, 0.2071, 0.651], ["Al", 0.3994, 0.4819, 0.7546], ["O", 0.8442, 0.3963, 0.8139], ["O", 0.9284, 0.1978, 0.8086], ["O", 0.8369, 0.7443, 0.7052], ["O", 0.4605, 0.0326, 0.8558], ["O", 0.2218, 0.9461, 0.8025], ["O", 0.8491, 0.6813, 0.9618], ["O", 0.8512, 0.2034, 0.6479], ["Al", 0.8571, 0.197, 0.8987], ["Zr", 0.5768, 0.4458, 0.8764], ["O", 0.7341, 0.3967, 0.867], ["O", 0.6517, 0.4675, 0.6944], ["Zr", 0.8817, 0.7933, 0.7479], ["O", 0.479, 0.803, 0.891], ["O", 0.5571, 0.0082, 0.6459], ["O", 0.011, 0.6635, 0.9144], ["O", 0.9946, 0.5138, 0.9628], ["Al", 0.6886, 0.1662, 0.6637], ["O", 0.3501, 0.0336, 0.7439], ["Zr", 0.4848, 0.4037, 0.8093], ["O", 0.1499, 0.305, 0.6468], ["Zr", 0.6107, 0.9782, 0.8632], ["O", 0.6937, 0.3147, 0.7379], ["N", 0.678, 0.3239, 0.9597], ["O", 0.9915, 0.4575, 0.741], ["Zr", 0.839, 0.5027, 0.7127], ["N", 0.9228, 0.3758, 0.912], ["O", 0.2244, 0.2876, 0.8201], ["Al", 0.8438, 0.0289, 0.9457], ["O", 0.4203, 0.2572, 0.8499], ["O", 0.3349, 0.7079, 0.6502], ["O", 0.9174, 0.9928, 0.7362], ["O", 0.9444, 0.6242, 0.8651], ["O", 0.7945, 0.8442, 0.7833], ["O", 0.6529, 0.8454, 0.8439], ["Zr", 0.5162, 0.8953, 0.9306], ["O", 0.1257, 0.479, 0.7967], ["Al", 0.4115, 0.6268, 0.874], ["Zr", 0.6966, 0.6896, 0.9312], ["O", 0.721, 0.513, 0.9132], ["O", 0.952, 0.1193, 0.9136], ["O", 0.1872, 0.9196, 0.8601], ["O", 0.4407, 0.9677, 0.9633], ["O", 0.359, 0.6741, 0.8387], ["O", 0.074, 0.2042, 0.7673], ["O", 0.5437, 0.5001, 0.9566], ["O", 0.0502, 0.5063, 0.6477], ["Al", 0.872, 0.4997, 0.8952], ["O", 0.1677, 0.9828, 0.9155], ["O", 0.4589, 0.1957, 0.6996], ["O", 0.5663, 0.6166, 0.8956], ["O", 0.104, 0.2156, 0.6971], ["N", 0.0281, 0.9978, 0.6495], ["O", 0.3145, 0.5748, 0.7479], ["Al", 0.1648, 0.1617, 0.6646], ["O", 0.8301, 0.6953, 0.6489], ["O", 0.1736, 0.0128, 0.6977], ["O", 0.017, 0.6509, 0.6935], ["O", 0.8396, 0.3147, 0.6948], ["O", 0.3131, 0.6608, 0.9551], ["O", 0.988, 0.6756, 0.8097], ["Al", 0.2923, 0.9774, 0.9449], ["Zr", 0.1427, 0.1509, 0.9299], ["Al", 0.5154, 0.3226, 0.6696], ["O", 0.1733, 0.5389, 0.6954], ["Al", 0.0846, 0.8484, 0.8267], ["O", 0.174, 0.3373, 0.9539], ["Zr", 0.4481, 0.0527, 0.8111], ["Al", 0.236, 0.885, 0.7668], ["Zr", 0.8619, 0.0579, 0.7733], ["Zr", 0.1318, 0.1212, 0.732], ["Al", 0.8284, 0.5211, 0.837]]}, "definitions": "The barrier for holes is the channel's valence edge less the insulator's, and that for electrons is the insulator's conduction edge less the channel's. By our own rule, the glass's valence edge passes over one filled level for every 20 anions, which in oxides usually puts it 0.2 to 0.7 eV under the highest, and with nitrogen can put it further. Its conduction edge passes over up to as many empty levels that are spread over fewer than ten atoms.", "run_times": ["r²SCAN and HSE06 on the channel's crystal (4 atoms): 11 s on 16 vCPUs (Intel Xeon).", "melt, quench and vibrations of the glass with PET-MAD, 6 runs (112 atoms): 887 to 1,583 s each on 4 vCPUs (AMD EPYC, Intel Xeon).", "r²SCAN relaxation of the glass in the DFT code, 6 runs (112 atoms): 114 to 957 s each on 16 vCPUs (AMD EPYC).", "levels of the glass in the DFT code, once with HSE06 and twice with dielectric-dependent PBE0, 6 runs (112 atoms): 192 to 459 s each on 16 vCPUs (AMD EPYC, Intel Xeon).", "melt and quench of the insulator on the channel with PET-MAD, 10 runs (294 atoms): 659 to 1,315 s each on 16 vCPUs (AMD EPYC, Intel Xeon).", "r²SCAN relaxation of the stack in the DFT code, 10 runs (384 atoms): 292 to 704 s each on 16 vCPUs (AMD EPYC)."]}